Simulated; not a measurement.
{"formula": "Y6MnSi2S14", "space_group": "P3", "property": "band gap and magnetic moments under pressure", "method": {"name": "r²SCAN, from cells of slightly less and more volume with the shape and atoms relaxed, at 0 K", "program": "dft", "known_error": "In our tests of r²SCAN on nine mostly stiff crystals without moments, the gap's dE/d ln V was on average 1.0 eV from the measured one and its dE/dP 7 meV per GPa, though a soft crystal's error per GPa can be many times that, and those tests say nothing of a magnet's slopes."}, "notes": ["The remaining notes are on the crystal's structure and ground state.", "r²SCAN can choose the wrong magnetic order, or give one to a crystal that really has none."], "caution": "The crystal's structure or ground state is in some doubt; see the notes after the results.", "structure": {"cell": {"a": 9.864, "c": 5.675}, "sites": [["Y", "3d", 0.1296, 0.3573, 0], ["Y", "3d", 0.3586, 0.229, 0.5053], ["Mn", "1a", 0, 0, 0.2815], ["Si", "1b", "1/3", "2/3", 0.4115], ["Si", "1c", "2/3", "1/3", 0.9192], ["S", "1b", "1/3", "2/3", 0.7812], ["S", "1c", "2/3", "1/3", 0.2883], ["S", "3d", 0.0909, 0.2503, 0.527], ["S", "3d", 0.1066, 0.5841, 0.2637], ["S", "3d", 0.2498, 0.1569, 0.0433], ["S", "3d", 0.5222, 0.1069, 0.77]], "relaxed_in": "r²SCAN", "starting_structure": "a calculated one from the Materials Project"}, "values": {"gap_slope_with_pressure_meV_per_GPa": -37.9, "gap_slope_with_log_volume_eV": 2.7, "least_direct_gap_slope_with_log_volume_eV": 2.6, "log_moment_slope_with_log_volume": 0.02, "hydrostatic_bulk_modulus_GPa": 71.4}, "ground_state": {"method": "r²SCAN", "program": "dft", "energy_above_hull_meV_per_atom": 0, "band_gap_eV": 1.71, "magnetic_order": "antiferromagnetic"}, "notes_on_the_results": {"notes": ["With 2% less and more volume (steps of 0.02 in ln V), and the shape and atoms relaxed, in the same magnetic order, the pressure changes by +1.51 and −1.34 GPa, which is a bulk modulus of 71.4 GPa. Each 1% of volume changes a by 0.27% and c by 0.46%.", "The r²SCAN gap changes by −53 meV when squeezed and by +56 meV when stretched, so dE/d ln V is 2.70 eV and dE/dP is −37.9 meV per GPa.", "The least direct gap changes by −50 meV when squeezed and by +54 meV when stretched, so its dE/d ln V is 2.60 eV and its dE/dP is −36.4 meV per GPa.", "The integral of the spin density's size, which is 0.22 μB per atom, changes by −0.05% when squeezed and by +0.04% when stretched, so d ln m/d ln V is 0.02.", "The remaining notes are on the crystal's structure and ground state.", "Without a U, the gap in r²SCAN of a compound with moments on an open d shell can be several times too narrow."]}, "run_times": {"this_property": ["r²SCAN relaxation in a fixed cell, 11 runs (46 atoms, 48 k-points, spin-polarised): from 4.2 min (3 steps) to 6.9 min (5 steps) on 16 vCPUs (AMD EPYC), summing to 62 min.", "r²SCAN single point with band energies, 3 runs (46 atoms, 48 k-points, bands at 73 k-points, spin-polarised): 4.1 to 5.0 min each on 16 vCPUs (AMD EPYC), summing to 13 min.", "Together these used 20 vCPU-hours."]}}